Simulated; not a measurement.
{"formula": "SnSi7N10", "space_group": "Pc", "property": "spin–orbit splittings at the band edges", "method": {"name": "r²SCAN with spin–orbit coupling", "program": "dft", "known_error": "In our tests on 11 semiconductors with no atom heavier than tellurium, r²SCAN's split-off energies were typically 5% under the measured ones (in Carrier and Wei, arXiv:cond-mat/0403409), while its gaps are usually too narrow, and its spin splittings have had only one test against measurement (Sakano et al., arXiv:1205.3005)."}, "notes": ["The bands, and so the gap, were made self-consistent with spin–orbit coupling, with no atom moved.", "Coordinates of k are in the reciprocal axes of the conventional cell.", "The remaining notes are on the crystal's structure and ground state.", "The gap in r²SCAN is typically 20 to 30% too narrow, by our tests."], "structure": {"cell": {"a": 6.811, "b": 6.769, "c": 9.685, "beta": 106.22}, "sites": [["Sn", "2a", 0.0113, 0.0036, 0.0022], ["Si", "2a", 0.1215, 0.4032, 0.4073], ["Si", "2a", 0.3088, 0.3832, 0.7157], ["Si", "2a", 0.3675, 0.0257, 0.3493], ["Si", "2a", 0.4977, 0.3689, 0.0199], ["Si", "2a", 0.5491, 0.0243, 0.6572], ["Si", "2a", 0.6755, 0.3639, 0.3241], ["Si", "2a", 0.8575, 0.379, 0.6417], ["N", "2a", 0.0904, 0.4272, 0.7678], ["N", "2a", 0.1733, 0.1666, 0.368], ["N", "2a", 0.3012, 0.4983, 0.557], ["N", "2a", 0.3228, 0.1292, 0.6952], ["N", "2a", 0.4509, 0.1183, 0.0025], ["N", "2a", 0.5113, 0.4605, 0.8565], ["N", "2a", 0.5691, 0.1354, 0.3022], ["N", "2a", 0.7143, 0.4146, 0.158], ["N", "2a", 0.7466, 0.1638, 0.6553], ["N", "2a", 0.9, 0.3717, 0.4656]], "relaxed_in": "r²SCAN", "starting_structure": "a calculated one from the Alexandria database"}, "values": {"r²SCAN_gap_without_the_coupling_eV": 3.11, "r²SCAN_gap_with_the_coupling_eV": 3.07, "valence_top_at": "zone-boundary point k = (0.5, 0.5, 0)", "conduction_bottom_at": "near k = (0, 0.48, 0)", "valence_spin_splitting_meV": 0, "valence_spin_splitting_coefficient_α_eV_Å": "under 0.05", "conduction_spin_splitting_meV": 8, "conduction_spin_splitting_coefficient_α_eV_Å": 0.22}, "ground_state": {"method": "r²SCAN", "program": "dft", "energy_above_hull_meV_per_atom": 101, "magnetic_order": "none"}, "notes_on_the_results": {"notes": ["Without the coupling, neither edge is a threefold level that lies clear of the other bands, so no split-off energy is given.", "Spins at the valence edge: the band's two branches lie within 1 meV of each other. Near the zone-boundary point k = (0.5, 0.5, 0) they have no splitting that is linear in k, or one with a coefficient under 0.05 eV Å. The fit gives about 0.009, which is too small to be resolved here.", "Spins at the conduction edge: the band's two branches lie 8.4 meV apart. The edge lies 0.019 Å⁻¹ from the zone-boundary point k = (0, 0.5, 0), where time reversal makes them meet, and 2.4 meV lower than the band there. Near that point they part by 2αk, with a linear coefficient α of 0.22 eV Å along [0 1 0] and next to nothing across it. The spins keep mostly to one axis, roughly along [1 0 0]. Their component along it makes up 97% of their squared length, with each direction of k weighted by its splitting squared. Rashba's pattern makes up 46% of the spins' squared length, with the same weights."]}, "run_times": {"this_property": ["r²SCAN+SOC single point with band energies (36 atoms, 24 k-points, with a search for the band edges over many further k-points): 2.2 min on 16 vCPUs (AMD EPYC)."]}}